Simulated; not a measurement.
{"material": "amorphous Si₅₈B₂₁Ca₂₁ oxynitride with 29% N", "nominal_atomic_percent": {"B": 8.5, "Ca": 8.5, "N": 17.27, "O": 42.27, "Si": 23.47}, "how_its_cells_were_made": "The learned potential PET-MAD-S 1.6 cooled 6 melts of about 100 atoms (starting temperature 3900 to 4300 K) at 110 to 120 K/ps, with its pressure corrected to DFT's, to 45% of their starting temperature, and then to 300 K in a few ps. VASP, in r²SCAN+rVV10 without spin, then relaxed each glass's atoms and volume at 0 K. Springs kept the hot anions from pairing. So fast a quench leaves more disorder than a real glass has, and the composition may really crystallise or unmix.", "caution": "Some of these results are doubtful; see the notes after them.", "cells": 6, "density": {"method": "The volume that VASP's r²SCAN+rVV10 gave after the learned potential's quench.", "known_error": "It was 4% from the measured density (root mean square) in 45 oxide glasses and dense films.", "g_per_cm3": 2.64}, "thermal_conductivity": {"method": "Calculated by the harmonic theory of Allen and Feldman, in r²SCAN+rVV10 without spin, by our plane-wave PAW DFT code. That relaxed each cell's atoms again at its volume, to 0.003 eV/Å, and found its force constants by perturbation theory, at 500 eV and Γ. They were interpolated to 4×4×4 wavevectors, with the long-ranged forces of the Born charges. A mode's diffusivity sums its couplings to the others by the heat flux, and we gave that sum's delta function a Gaussian's standard deviation of 1.5 to 1.6 meV, which is four spacings of the lower half of the modes. The modes have Bose–Einstein statistics, and the structure is frozen at every temperature. Anharmonicity, the long free paths of sound waves, any electrons' heat and a film's interfaces are left out.", "known_error": "It usually reads low, and it failed its check on films. For about 55 bulk oxide glasses at room temperature, it gave a median 0.8 of the measured value, and 0.65 to 1.1 for eight in ten. About a quarter of those were measured as diffusivities, which we multiplied by our own heat capacities. For 19 oxide and nitride films the median was 0.8 too, but that range was 0.5 to 1.6, and it predicted the changes between one laboratory's films no better than assuming none. In–Zn and In–Ga–Zn oxides read 0.45 to 0.75, and no oxide of Hf or Zr could be checked. Other temperatures are nearly unchecked, and the cold values can be much lower still, as Si₃N₄'s was at 100 K.", "numerical_tests": "In tests on three to fourteen oxide cells each, other k-points, a higher cutoff or HSE06 moved the value at 300 K by under 2%. Twice the atoms moved Al₂O₃'s by 2%, and SiO₂'s by −1 ± 8%. VASP's force constants, with our own sum, agreed within 3% in two cells.", "cautions": ["Some of these results are doubtful; see the notes after them."], "at_300_k_w_per_m_k": 0.886, "its_standard_error_over_the_cells": 0.01, "by_cell_at_300_k_w_per_m_k": {"1": 0.902, "2": 0.868, "3": 0.84, "4": 0.945, "5": 0.867, "6": 0.891}, "thermal_diffusivity_at_300_k_mm2_per_s": 0.454, "by_temperature_w_per_m_k": {"100 K": 0.424, "150 K": 0.602, "200 K": 0.727, "250 K": 0.818, "300 K": 0.886, "400 K": 0.978, "500 K": 1.04, "600 K": 1.07}, "notes_on_the_results": {"cautions": ["In cell 4, some interpolated modes away from Γ are imaginary, and are left out."]}}, "minimum_thermal_conductivity": {"method": "Cahill and Pohl's formula, for comparison, with the speeds of sound from Voigt's averages of VASP's r²SCAN+rVV10 elastic constants. For those a learned potential proposed how the ions follow a strain.", "known_error": "For about 75 oxides and nitrides, the value at 300 K was a median 1.0 times the measured one, and 0.7 to 1.6 for eight in ten. Such cells' Young's moduli average about a fifth under the measured ones, so the speeds are probably a tenth low.", "longitudinal_and_transverse_speeds_km_per_s": [6.72, 3.68], "at_300_k_w_per_m_k": 1.2, "at_high_temperature_w_per_m_k": 1.4}, "thermodynamics": {"method": "Our harmonic sums over the same r²SCAN+rVV10 modes of our DFT code, at constant volume.", "known_error": "They weren't checked against measurements. They leave out anharmonicity, expansion, the glass transition and the configurational entropy.", "heat_capacity_j_per_g_k": {"100 K": 0.258, "150 K": 0.41, "200 K": 0.539, "250 K": 0.648, "300 K": 0.739, "400 K": 0.878, "500 K": 0.972, "600 K": 1.04}, "vibrational_entropy_at_300_k_j_per_k_and_mole_of_atoms": 13.8, "zero_point_energy_mev_per_atom": 104.0}, "vibrations": {"method": "Our sums over the same harmonic r²SCAN+rVV10 modes and Allen–Feldman diffusivities of our DFT code, with the cells pooled. A participation ratio is 1 where all atoms share a mode's energy equally.", "known_error": "They weren't checked against measurements. In four cells of various glasses, VASP's wavenumbers agreed within about 5 cm⁻¹ (root mean square). So small a cell describes the lowest band poorly, and overstates a localised mode's participation ratio.", "columns": ["per cent of the modes", "their mean diffusivity in mm²/s", "per cent of the conductivity at 300 K", "their mean participation ratio at Γ", "per cent of the infrared intensity at Γ, by the Born charges of every cell"], "by_wavenumber_per_cm": {"0 to 100": [4.7, 0.884, 15.2, 0.29, 0.4], "100 to 200": [12.5, 0.628, 27.9, 0.35, 1.5], "200 to 300": [12.8, 0.508, 21.4, 0.4, 2.5], "300 to 400": [11.9, 0.416, 14.6, 0.44, 4.1], "400 to 500": [10.5, 0.362, 9.8, 0.43, 7.4], "500 to 600": [7.2, 0.263, 4.1, 0.35, 4.2], "600 to 700": [6.8, 0.212, 2.5, 0.28, 4.2], "700 to 800": [6.6, 0.182, 1.7, 0.26, 6.7], "800 to 900": [5.3, 0.132, 0.8, 0.18, 10.2], "900 to 1000": [6.6, 0.167, 0.9, 0.16, 18.6], "1000 to 1100": [6.2, 0.199, 0.8, 0.16, 13.6], "1100 to 1200": [3.6, 0.165, 0.3, 0.1, 8.0], "1200 to 1300": [2.0, 0.134, 0.1, 0.06, 6.7], "1300 to 1400": [2.0, 0.159, 0.1, 0.07, 6.8], "1400 to 1500": [0.9, 0.157, 0.0, 0.04, 4.1], "1500 to 1600": [0.2, 0.021, 0.0, 0.03, 0.4], "1900 to 2000": [0.1, 0.022, 0.0, 0.02, 0.5]}}, "dielectric_response": {"method": "Perturbation theory in r²SCAN+rVV10 by our DFT code, on a shifted 2×2×2 mesh, with the ions' part from the harmonic modes at Γ. One soft mode can dominate that part in a cell, so these are medians over every cell.", "known_error": "These weren't themselves checked against measurements. In 356 oxide cells both constants were a median 2% above those of a method in VASP, whose static constant erred by about 25% against measured oxides. That one was 1.6 to 1.8 times too high for five of nine films with much La or Zr, and only 0.4 to 0.6 of the four highest measured constants, those of Nb₂O₅, SrTa₂O₆, LaLuO₃ and a bismuth borate.", "electronic_dielectric_constant": 2.87, "static_dielectric_constant": 7.44, "mean_born_charges_e": {"B": 2.07, "Ca": 2.38, "N": -2.11, "O": -1.8, "Si": 3.19}}, "notes_on_the_results": {"caution": ["In these cells, as last relaxed in r²SCAN+rVV10 by our DFT code, boron has only two neighbours within 2 Å at 2 of 52 sites. The learned potential's fast quench often leaves such atoms, which a real glass needn't have. In r²SCAN+rVV10, cells with them typically have a harmonic mode at 1,800 to 2,100 cm⁻¹, which cells without them lack."]}, "run_times": ["r²SCAN+rVV10 relaxation, perturbation theory with a field and Allen–Feldman sums in our DFT code, 6 runs (99 to 104 atoms): 380 to 458 s each on 16 vCPUs (AMD EPYC)."]}